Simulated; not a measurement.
{"formula": "Mn(H2SO4)2(HSO4)2", "space_group": "P2_1/c", "property": "lattice thermal conductivity", "of": {"temperature_K": 300}, "method": {"name": "the phonons' Boltzmann equation with three-phonon, four-phonon and isotope scattering but none by spins, and wave-like tunnelling between branches, on forces from r²SCAN+U+rVV10", "program": "The DFT code, phono3py 4.13 and FourPhonon 1.3, with our own scripts for the force constants", "known_error": "In our tests near 300 K, some in PBEsol, crystals that were too anharmonic for this method or had imaginary modes came out at 0.3 to 4 times the measured value."}, "notes": ["The crystal is taken as perfectly ordered, and any mixing of its elements on one kind of site, as in a solid solution, would usually lower the conductivity, and greatly if their masses differ widely.", "The forces are those of the ferromagnetic state that was calculated, at 0 K. Heat that the spins carry is left out, and so is their scattering of phonons. That scattering would lower the lattice's part, above all where the spins are disordered. In our test at 300 K, MnF₂, MnO and MnTe, and NiO and Fe₂O₃ with a U, came out at 0.7 to 1.4 times their measured conductivities, but Cr₂O₃ at 3.4 times.", "An element's sites are numbered in the order in which the structure lists them.", "Wavevectors q are in the reciprocal axes of the conventional cell.", "The remaining notes are on the crystal's structure and ground state.", "In our tests on oxides of divalent Mn or Ni, the gap in r²SCAN with a U was mostly too narrow, by up to 1.8 eV.", "r²SCAN+U+rVV10 can choose the wrong magnetic order, or give one to a crystal that really has none."], "caution": "Some of these results are doubtful; see the notes after them.", "values": {"conductivity_W_per_m_K": null}, "structure": {"cell": {"a": 5.104, "b": 15.274, "c": 7.752, "beta": 104.93}, "sites": [["Mn", "2a", 0, 0, 0], ["H", "4e", 0.1539, 0.2267, 0.7915], ["H", "4e", 0.2745, 0.5254, 0.0875], ["H", "4e", 0.4566, 0.7404, 0.8662], ["S", "4e", 0.1407, 0.6698, 0.2498], ["S", "4e", 0.4173, 0.0858, 0.7497], ["O", "4e", 0.0258, 0.1137, 0.1726], ["O", "4e", 0.0328, 0.2429, 0.3584], ["O", "4e", 0.2855, 0.6302, 0.1335], ["O", "4e", 0.2678, 0.0397, 0.5734], ["O", "4e", 0.3005, 0.0576, 0.8925], ["O", "4e", 0.2947, 0.5661, 0.7144], ["O", "4e", 0.3378, 0.7151, 0.4079], ["O", "4e", 0.36, 0.179, 0.7071]], "relaxed_in": "r²SCAN+U+rVV10 (U = 1.7 eV on Mn)", "starting_structure": "a calculated one from the Materials Project"}, "ground_state": {"method": "r²SCAN+U+rVV10", "program": "dft", "energy_above_hull_meV_per_atom": 0, "magnetic_order": "ferromagnetic", "kind_of_order_is_decided_in_this_method": false}, "notes_on_the_results": {"notes": ["The conductivity isn't settled, since the calculation gives its phonons a mean width of 14.1% of their frequencies, which is too wide for the method, whose limit is 8%. That width may be the method's error, since the crystal has stiff bonds, with phonons up to 3204 cm⁻¹, and where such bonds swing, as in a molecular ion, this method can overstate four-phonon scattering. Without four-phonon scattering, whose calculated rates are unsure once they are so high, the mean width would be 3.8%. The fitted force constants give no imaginary phonon.", "Much of the heat would pass by tunnelling between modes, which this method overestimates in a crystal of weakly bound layers, chains or molecules. The solution itself came to 0.98 W/(m K), as a mean over directions. That and the figures below may be far off, and count as no values. In our tests, crystals that were too anharmonic mostly came out at 0.4 to 0.9 times their measured conductivities, but CuI at 4 times. The force constants were fitted to the forces in 70 randomly displaced supercells, with Born charges found by perturbation theory with PBEsol+U, on the crystal as relaxed in that, with a U of 3.9 eV on Mn.", "By direction, the solution came to 0.98 W/(m K) along a, 1.30 along b and 0.72 along c, and its principal values are 0.63, 1.00 and 1.30. The lowest lies 15° from the normal to a and b. The lowest isn't settled, since much of it is tunnelling between modes, which this method overestimates across weakly bound layers or chains. The middle principal value, 1.00, may be too high, since 71% of it is tunnelling between modes, which this method overestimates across weakly bound chains or molecules.", "The heat capacity is 2.04 MJ/(m³ K). In displacements as large as classical thermal motion's, the cubic forces are 14% of the harmonic ones. The strongest bonds set that figure, which says little of a loosely held atom. Over all the modes, most of which carry little heat, the phonons' widths are on average 14.1% of their frequencies, and would be 3.8% without four-phonon scattering. Four-phonon collisions make 43% of the scattering of those that carry the heat.", "Half of the heat is carried by phonons below 37 cm⁻¹, and nine tenths below 224, in a spectrum that reaches 3204 and whose widest gap runs from 1375 to 2697. Half is carried by free paths of over 3.9 nm, in modes that hold 0.73% of the heat capacity. Half is carried by phonons that are faster than 1.9 km/s, and half by those that live longer than 1.9 ps. These medians follow whichever modes still carry the heat, so more scattering can raise them.", "By frequency, in steps of 50 cm⁻¹ from zero, the shares of the heat are 62, 14, 6, 5, 5, 1, 0, 0, 1 and 0%, with 5% above 500. By branch, counted from the lowest at each wavevector, the first 6 carry 16, 21, 10, 16, 5 and 2%, and the other 156 together 30%.", "These are the 8 modes with the largest shares of the heat on this mesh of 63 wavevectors, each with its number of equivalent wavevectors, its frequency, speed and lifetime, and their joint share: branch 4 at q = (0, 1/3, 0), ×2, 36 cm⁻¹, 4.6 km/s, 4.6 ps, 9.5%; branch 2 at q = (0, 1/3, 0), ×2, 21 cm⁻¹, 2.7 km/s, 9.2 ps, 6.5%; branch 2 at q = (1/7, 0, 0), ×2, 27 cm⁻¹, 3.0 km/s, 4.0 ps, 4.8%; branch 3 at q = (1/7, 0, 0), ×2, 34 cm⁻¹, 2.9 km/s, 4.1 ps, 4.7%; branch 1 at q = (1/7, 0, 0), ×2, 25 cm⁻¹, 2.4 km/s, 5.2 ps, 4.0%; branch 1 at q = (0, 1/3, 0), ×2, 14 cm⁻¹, 1.9 km/s, 11 ps, 3.9%; branch 2 at q = (1/7, 1/3, 0), ×4, 30 cm⁻¹, 2.3 km/s, 2.6 ps, 3.1%; branch 1 at q = (1/7, 1/3, 0), ×4, 23 cm⁻¹, 1.7 km/s, 3.9 ps, 2.7%. The modes nearest Γ also stand for the longer waves that the mesh misses, so their shares, and those of the lowest frequencies, depend on the mesh. The four-phonon rates are sampled at random, so the lifetime and share of a mode that is scattered mostly that way can be far off.", "It would be 33% higher without four-phonon scattering, the same with one isotope of each element, and the same by relaxation times. Tunnelling between modes gives 72% of it, or 0.71 W/(m K), which is left out of the shares of the heat above. Our own correction for the longest sound waves, which phono3py's mesh samples poorly, gives 4% of the conductivity. In grains of 100 nm, whose walls scatter every phonon, it is 0.96 W/(m K), or 98% as much. That includes 0.71 W/(m K) of tunnelling, which was calculated again with the walls' scattering added to the modes' widths. Of the heat in those grains, tunnelling aside, half is carried below 39 cm⁻¹ and nine tenths below 227, and the lowest three branches carry 46%. Tunnelling isn't calculated again for the mean values without four-phonon scattering and with one isotope of each element, but is held at 0.71 W/(m K).", "By the fitted force constants, the lowest optical mode at Γ is 35 cm⁻¹, with 58% of its kinetic energy on O, 28% on S (14% on S2 and 14% on S1) and 14% on Mn; and the lowest mode of the waves that double the cell, at q = (0, 1/2, 0), is 21 cm⁻¹, with 58% of its kinetic energy on O, 29% on S (15% on S1 and 14% on S2) and 12% on Mn. Under 40 cm⁻¹ the fit can be off by tens of cm⁻¹, and can hide a weak instability. A mode can be low because its atoms are heavy, so these shares needn't show which atom is held most loosely.", "At 300 K its phonons are strongly damped. Heat then also shifts their frequencies, which is left out, and can change the value by a third or more. The widths and the four-phonon share may be too high, and the conductivity too low, since the crystal has stiff bonds, with phonons up to 3204 cm⁻¹, and where such bonds swing, as in a molecular ion, this method can overstate four-phonon scattering. Hydrogen's zero-point motion is large, and its effect on the force constants is left out. In our test, r²SCAN gave LiH 1.5 times its measured conductivity, and NaH 3 times a pressed pellet's.", "In its harmonic spectrum, by frozen waves, a mode at Γ or on the zone's boundary is too soft, beside the calculation's noise, to be sure of its frequency or that it's real.", "The remaining notes are on the crystal's structure and ground state.", "The magnetic order is undecided, since the lowest states are too close to rank with confidence.", "The gap depends on the order: in r²SCAN+U+rVV10 and on the same k-points, another state, with opposed spins and no net moment, has a gap that is 0.24 eV wider."]}, "run_times": {"this_property": ["Drawing of randomly displaced supercells: 10 s on 4 vCPUs (AMD EPYC).", "r²SCAN+U+rVV10 single point, 74 runs (spin-polarised): from 18 s (162 atoms, 2 k-points) to 1.8 min (216 atoms, 3 k-points) on 16 vCPUs, summing to 50 min.", "PBEsol+U single point (54 atoms, 20 k-points, spin-polarised): 17 s on 16 vCPUs (AMD EPYC).", "PBEsol+U relaxation, 3 runs (54 atoms, spin-polarised): from 17 s (16 k-points, 2 steps) to 57 s (20 k-points, 13 steps) on 16 vCPUs (AMD EPYC), summing to 1.8 min.", "PBEsol+U single point with band energies, 2 runs (54 atoms, 64 k-points, spin-polarised): 40 s (bands at 20 k-points) and 48 s (bands at 47 k-points) on 16 vCPUs (AMD EPYC).", "PBEsol+U DFPT permittivity and Born charges with their ground state (54 atoms, 16 k-points, further k-points of its own for the field's response, spin-polarised): 76 s on 16 vCPUs (AMD EPYC).", "phono3py and FourPhonon, phonon Boltzmann transport with three-phonon scattering and randomly sampled four-phonon processes, after a fit of force constants to given forces (54 atoms, 63 three-phonon q-points): 29 min on 16 vCPUs (Intel Xeon).", "Together these used 22 vCPU-hours."]}}